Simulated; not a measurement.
{"series": "Sb through openings in graphene", "what_changes": "the opening", "about": "These values are gathered from the members' own records, and the series may have further members that aren't given here. A pair of members is compared in the methods that have both. The methods disagree on it if two put it in opposite orders, each by more than any stated margin, and it's otherwise too close to tell if one is within that margin. Signs are counted likewise. A percentage is null where the mean size is within the margin. Agreement between methods doesn't show that they're right.", "quantities": [{"quantity": "the barrier for one neutral atom to pass through, from where it lands on the upper face (0 where it falls into the opening; a low one can hide a deep trap, as it leaves out the energy to get away), in eV"}, {"quantity": "the atom's binding energy in the deepest minimum that was found at the opening with the sheet's atoms in their places, from the free atom (positive where it binds), in eV", "methods_and_checks": ["Plane-wave PAW DFT in our DFT code, on a neutral, free-standing sheet. r²SCAN+rVV10 (in TaS₂ and NbS₂, rev-vdW-DF2) relaxed the minima and paths, which the learned potential PET-MAD-S 1.6 proposed, and the other functionals are single points at its structures. The barriers are unchecked, as we found no measured one for a metal's passage through a known opening. Against related measurements, mostly on supported sheets or bulk crystals, r²SCAN+rVV10 missed two of our marks. Taking a top under the free atom's energy plus 0.3 eV as passable, it gave 4 of 5 reported outcomes (3 of them inferred with DFT's help), but not the only one that was blocked, Au at bilayer silica. For K on graphene it gave a binding 46% (0.46 eV) stronger, and a height just over 7% lower, than those on graphite, against marks of 25% and 7%. It met our marks on 6 bond lengths in graphene's holes (1.2% off on average; 4 are EXAFS fits of N-doped carbon powders) and on adatoms' sites and magnetism (5 of 6 right, but not Co's site). The search can miss a lower path or minimum. A second one, with other random starts and twice the effort, moved 5 of 58 random cases' barriers by over 0.1 eV: one down by 0.4 eV (53%), and four up by 8 to 14%. Another learned potential led DFT to a barrier over 0.1 eV lower in 2 of 27 (by 4 to 5%), and to such a deeper minimum in 1 of 28 (by 7% of its binding). Cells about twice as large moved 10 barriers by 0.05 eV on average (1.5% of their mean, but 45% of the smallest), and their binding energies by up to 7%, though the cases that depend most on the k-mesh weren't among them. In 4 cases VASP, on the same structures, differed by up to 0.02 eV in the barrier (at most 8%) and up to 0.13 eV in the binding energy (29% of that one)."], "members": [{"member": "a 21.8° tilt boundary of pentagons and heptagons", "r²SCAN+rVV10": 0.18, "HSE06+rVV10": 0.2, "rev-vdW-DF2": 0.19, "RPBE": -0.09}, {"member": "a Stone–Wales defect", "r²SCAN+rVV10": 0.36, "HSE06+rVV10": 0.46, "rev-vdW-DF2": 0.58, "RPBE": -0.07}, {"member": "no defect", "r²SCAN+rVV10": 0.17, "HSE06+rVV10": 0.19, "rev-vdW-DF2": 0.18, "RPBE": -0.09}, {"member": "a single C vacancy", "r²SCAN+rVV10": 5.05, "HSE06+rVV10": 5.39, "rev-vdW-DF2": 5.2, "RPBE": 4.42}, {"member": "a single C vacancy whose 3 rim atoms are replaced by N", "r²SCAN+rVV10": 2.44, "HSE06+rVV10": 2.49, "rev-vdW-DF2": 2.61, "RPBE": 1.64}, {"member": "a divacancy", "r²SCAN+rVV10": 4.22, "HSE06+rVV10": 4.37, "rev-vdW-DF2": 3.83, "RPBE": 2.81}, {"member": "a divacancy rebuilt as three pentagons and three heptagons", "r²SCAN+rVV10": 0.81, "HSE06+rVV10": 0.99, "rev-vdW-DF2": 0.88, "RPBE": 0.26}, {"member": "a divacancy whose 4 rim atoms are replaced by N", "r²SCAN+rVV10": 3.59, "HSE06+rVV10": 3.62, "rev-vdW-DF2": 3.7, "RPBE": 2.6}, {"member": "a divacancy whose 4 rim atoms are replaced by N and O in turn", "note": "In its deepest minimum the guest has opened a bond of the sheet, and pushed one O 2.0 Å from its site. That minimum still counts, as each atom keeps at least half of its bonds.", "r²SCAN+rVV10": 1.05, "HSE06+rVV10": 0.98, "rev-vdW-DF2": 1.27, "RPBE": 0.43}, {"member": "a divacancy whose 4 rim atoms are replaced by O", "r²SCAN+rVV10": 0.18, "HSE06+rVV10": 0.2, "rev-vdW-DF2": 0.19, "RPBE": -0.12}, {"member": "a divacancy whose 4 rim atoms each carry one H", "r²SCAN+rVV10": 0.15, "HSE06+rVV10": 0.21, "rev-vdW-DF2": 0.37, "RPBE": -0.19}, {"member": "a trivacancy", "r²SCAN+rVV10": 5.12, "HSE06+rVV10": 5.45, "rev-vdW-DF2": 5.12, "RPBE": 4.12}, {"member": "a four-atom hole (one C and its three neighbours)", "r²SCAN+rVV10": 2.34, "HSE06+rVV10": 2.55, "rev-vdW-DF2": 2.3, "RPBE": 1.26}, {"member": "a four-atom hole (one C and its three neighbours) whose 6 rim atoms each carry one H", "r²SCAN+rVV10": 0.76, "HSE06+rVV10": 0.94, "rev-vdW-DF2": 1.11, "RPBE": 0.47}, {"member": "a six-atom hole (one ring)", "note": "At the top an electronic state lies 0.06 eV under the one that the band followed. Its energy is given, though the structure isn't that state's own saddle.", "r²SCAN+rVV10": 5.67, "HSE06+rVV10": 5.96, "rev-vdW-DF2": 6.22, "RPBE": 5.34}, {"member": "a six-atom hole (one ring) whose 6 rim atoms are replaced by N", "r²SCAN+rVV10": 3.77, "HSE06+rVV10": 3.62, "rev-vdW-DF2": 4.13, "RPBE": 3.14}, {"member": "a six-atom hole (one ring) whose 6 rim atoms are replaced by O", "r²SCAN+rVV10": 0.2, "HSE06+rVV10": 0.21, "rev-vdW-DF2": 0.21, "RPBE": -0.1}, {"member": "a six-atom hole (one ring) whose 6 rim atoms each carry one F", "note": "In r²SCAN+rVV10 a minimum with an atom of the sheet out of its place lies 1.42 eV deeper. In r²SCAN+rVV10 a minimum away from the opening lies 0.06 eV deeper.", "r²SCAN+rVV10": 0.11, "HSE06+rVV10": 0.12, "rev-vdW-DF2": 0.12, "RPBE": -0.04}, {"member": "a six-atom hole (one ring) whose 6 rim atoms each carry one H", "r²SCAN+rVV10": 0.24, "HSE06+rVV10": 0.25, "rev-vdW-DF2": 0.24, "RPBE": -0.11}], "agreement": {"margin": 0.1, "all methods": {"on_each_member's_sign": {"agree": 11, "disagree": 3, "too_close_to_tell": 5}, "on_each_pair's_order": {"agree": 137, "disagree": 2, "too_close_to_tell": 32}}, "HSE06+rVV10 against r²SCAN+rVV10": {"on_each_member's_sign": {"agree": 19, "disagree": 0}, "on_each_pair's_order": {"agree": 145, "disagree": 0, "too_close_to_tell": 26}, "mean_difference": 0.0942, "mean_absolute_difference_as_percent_of_the_mean_size": 6.1, "mean_absolute_difference_in_changes_between_members_as_percent_of_their_mean_size": 6.7}, "rev-vdW-DF2 against r²SCAN+rVV10": {"on_each_member's_sign": {"agree": 19, "disagree": 0}, "on_each_pair's_order": {"agree": 147, "disagree": 1, "too_close_to_tell": 23}, "mean_difference": 0.107, "mean_absolute_difference_as_percent_of_the_mean_size": 8.0, "mean_absolute_difference_in_changes_between_members_as_percent_of_their_mean_size": 9.5}, "RPBE against r²SCAN+rVV10": {"on_each_member's_sign": {"agree": 11, "disagree": 3, "too_close_to_tell": 5}, "on_each_pair's_order": {"agree": 139, "disagree": 1, "too_close_to_tell": 31}, "mean_difference": -0.565, "mean_absolute_difference_as_percent_of_the_mean_size": 29.5, "mean_absolute_difference_in_changes_between_members_as_percent_of_their_mean_size": 17.2}}}]}